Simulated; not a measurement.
{"formula": "SrIr2In3", "space_group": "Cmcm", "property": "Mössbauer parameters", "of": {"nucleus": "193Ir"}, "method": {"name": "r²SCAN", "program": "dft", "known_error": "These runs use's own PAW data, which differ from the ground state's."}, "notes": ["Spin–orbit coupling is left out, which can move the gradients at and beside Ir and In. In our tests it moved some heavy elements' by next to nothing, and Bi's in Bi₂Se₃ by over half."], "values": {"sites": {"Ir": {"isomer_shift_mm_per_s": -0.78, "quadrupole_splitting_mm_per_s": -2.49, "Vzz_1e21_V_per_m2": -16.0, "asymmetry": 0.23, "Vzz_axis": "along c (towards a neighbouring Ir)"}}}, "structure": {"cell": {"a": 10.259, "b": 8.736, "c": 5.951}, "sites": [["Sr", "4c", 0, 0.1266, 0.25], ["Ir", "8e", 0.2804, 0, 0], ["In", "4c", 0, 0.506, 0.25], ["In", "8g", 0.1815, 0.7715, 0.25]], "relaxed_in": "r²SCAN", "starting_structure": "a calculated one from the Alexandria database"}, "ground_state": {"method": "r²SCAN", "program": "dft", "energy_above_hull_meV_per_atom": 27, "magnetic_order": "none"}, "notes_on_the_results": {"notes": ["The parameters are for atoms at rest. Velocities are for the γ ray of 73 keV. The splitting has the sign of eQVzz, for the ground level's tabulated quadrupole moment Q of +751 mb (Stone, IAEA, INDC(NDS)-0833, 2021).", "By Löwdin's projections in the DFT code, Ir's d orbitals hold 8.21 electrons, and dxy + dx²−y² − (dxz + dyz)/2 − dz² is +0.13, with z along the axis of Vzz. These counts move charge from anions to cations, so they compare only between sites with like neighbours, and to about 0.03 electron. A positive imbalance makes Vzz more positive, but uneven p orbitals, which aren't counted, often outweigh it.", "The isomer shift is against Ir metal, from the density at the nucleus by a straight line that is fitted to the measured shifts of 7 sites. So few sites make the known error itself unsure, and five of them are complex ions, which we calculated in salts of our own choice."]}, "run_times": {"this_property": ["r²SCAN single point with electric field gradients (12 atoms, 800 k-points): 85 s on 4 vCPUs (Intel Xeon).", "r²SCAN single point with electric field gradients on a coarser k-mesh as a check (12 atoms, 336 k-points): 30 s on 4 vCPUs (Intel Xeon).", "r²SCAN single point (12 atoms, 336 k-points): 17 s on 16 vCPUs (Intel Xeon).", "Together these used 12 vCPU-minutes."]}}